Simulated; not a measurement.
{"formula": "RhPdCu6", "space_group": "P4/mmm", "property": "optical response and colour of a metal", "method": {"name": "r²SCAN", "program": "dft", "known_error": "In our tests on 21 metals, its reflectance near 633 nm missed the measured one by 4 percentage points in the median, but by 19 to 28 in copper, TiN and AuAl₂, and in an earlier test by 38 in VN."}, "notes": ["The spectrum is that of independent particles, without local fields or spin–orbit coupling. The free electrons' damping isn't calculated, but taken as 0.1 eV. The transitions between bands are smeared by 0.1 eV, and their lifetimes, which would smooth peaks and dips, are left out.", "A reflectance is a flat surface's at normal incidence, and the colour is that of its mirror reflection in daylight. They and ε are means over polarisations. The film is free-standing and has that mean ε, and the sunlight is AM1.5G. The sphere is far smaller than the wavelength, and a value for a range is a mean over photon energy.", "r²SCAN puts the filled d bands of Cu too high, so any transitions from them begin too low, in a true metal by some tenths of an eV.", "The lowest plasmon is taken as the first energy at which ε₁ rises through zero with an ε₂ under 2, or under 5 if that zero is sharp."], "values": {"unscreened_plasma_energy_of_free_electrons_eV": 5.45, "polarisation_of_plasmon_and_onset": "none, as they are those of the mean ε", "lowest_plasmon_eV": null, "interband_onset_eV": null, "reflectance_percent": {"450 nm": 56, "550 nm": 60, "633 nm": 63, "650 nm": 64}, "permittivity_at_633_nm": {"ε1": -8.9, "ε2": 19}, "interband_ε2": {"0.5 eV": 65, "0.75 eV": 32, "1 eV": 28, "1.25 eV": 25, "1.5 eV": 24, "2 eV": 18, "3 eV": 12, "5 eV": 6.1}, "plasmonic_quality_−ε1/ε2_at_633_nm": 0.47, "colour_CIELAB": {"L*": 82, "a*": 1, "b*": 4, "C*": 4}, "sunlight_absorbed_by_an_opaque_piece_percent": 33, "daylight_through_a_10_nm_film_percent": 26, "width_of_hyperbolic_range_eV": 0.0, "absorption_of_a_small_sphere_in_water_um2_per_um3": {"400 to 700 nm": 18, "700 to 1350 nm": 4.9}, "mean_interband_ε2_from_800_to_2500_nm": 31}, "structure": {"cell": {"a": 3.653, "c": 7.353}, "sites": [["Rh", "1a", 0, 0, 0], ["Pd", "1b", 0, 0, 0.5], ["Cu", "1c", 0.5, 0.5, 0], ["Cu", "1d", 0.5, 0.5, 0.5], ["Cu", "4i", 0, 0.5, 0.2481]], "relaxed_in": "r²SCAN", "starting_structure": "a calculated one from the Alexandria database"}, "ground_state": {"method": "r²SCAN", "program": "dft", "energy_above_hull_meV_per_atom": 26, "magnetic_order": "none"}, "notes_on_the_results": {"notes": ["The free electrons' plasma energy is 5.45 eV (5.4 across c and 5.5 along c). The mean ε₁ first rises through zero at 8.02 eV, but with an ε₂ of 2.6 that is too damped to count as a plasmon. With such a loss a zero counts only if its width is under a fifth of its energy, and this one's width is 4.30 eV. The mean ε has no plasmon up to 24 eV.", "The mean ε₂ of the transitions between bands is already over 1 at 0.3 eV, the lowest energy that is looked at, so no onset is given.", "The absorption of a small sphere of it in water has no strong, clear peak between 0.5 and 5 eV, but rises to 72 μm² per μm³ by 5 eV. The sphere's plasmon needs ε₁ near −3.5 and a small ε₂."]}, "run_times": {"this_property": ["r²SCAN single point with independent-particle optics (8 atoms, 576 k-points, 118 bands, k·p interpolation between the k-points): 69 s on 4 vCPUs (AMD EPYC)."]}}